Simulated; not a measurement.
{"formula": "BaCuMnTe3", "space_group": "Cmcm", "property": "magnetocrystalline anisotropy and orbital moments", "method": {"name": "r²SCAN with spin–orbit coupling, in the projected form, by second variation, summed by tetrahedra, without the spins' canting", "program": "dft", "known_error": "On 20 ferromagnetic metals in our tests, given their measured structures and orders, it had the measured easy direction for 16 and the anisotropy constant within a factor of two for 10, but another order can reverse its sign. r²SCAN has no unique form for spins that can tilt. On 60 random magnets with small cells, in the DFT code but with smearing, older PAW data and coarser k-meshes, the spin–orbit part in its multicollinear form, which we trust less, differed from the projected form's by a median of 21%, and had the other sign for 6."}, "notes": ["The anisotropy field is 2K/M, the magnetic hardness is √(K/μ₀M²), and the bound on the energy product is for a coercivity as large as that field.", "The anisotropy is for 0 K, and includes the dipolar energy. We haven't tested the orbital moments against measurements.", "An element's sites are numbered as they come in the structure.", "The remaining notes are on the crystal's structure and ground state.", "r²SCAN+rVV10 can give a metal moments that are too large, or that the real one lacks, and can choose the wrong order."], "structure": {"cell": {"a": 4.327, "b": 14.076, "c": 10.937}, "sites": [["Ba", "4c", 0, 0.2447, 0.25], ["Cu", "4c", 0, 0.5424, 0.25], ["Mn", "4a", 0, 0, 0], ["Te", "4c", 0, 0.9415, 0.25], ["Te", "8f", 0, 0.3669, 0.5421]], "relaxed_in": "r²SCAN+rVV10", "starting_structure": "a calculated one from the Alexandria database"}, "values": {"anisotropy_constant_MJ_per_m3": 2.45, "anisotropy_energy_meV_per_magnetic_atom": 2.5, "easy_axis": "c", "hard_axis": "a", "direction_is_clear_of_the_k_point_error": true, "anisotropy_field_T": 22, "magnetic_hardness_parameter": 6.17, "bound_on_the_energy_product_kJ_per_m3": 16, "spin_magnetisation_T": 0.28, "orbital_moments_μB": {"spins along c": {"Ba": 0.003, "Cu": -0.004, "Mn": 0.041, "Te1": 0.015, "Te2": 0.054}, "spins along b": {"Ba": -0.001, "Cu": -0.008, "Mn": 0.039, "Te1": 0.038, "Te2": 0.023}}}, "ground_state": {"method": "r²SCAN+rVV10", "program": "dft", "energy_above_hull_meV_per_atom": 55, "magnetic_order": "ferromagnetic"}, "notes_on_the_results": {"notes": ["Spin–orbit coupling is added to the collinear state by second variation. In r²SCAN the spin moments within atomic spheres are Cu −0.05, Mn 4.26, Te1 −0.06, Te2 −0.06 μB.", "The easiest direction is c. Spins along b cost 2.55 meV per magnetic atom more, and along a, the hardest, 2.77. The barrier between the first two is K = 2.45 MJ/m³, to within about 0.09 from the k-points and how they are summed.", "In meV per magnetic atom, the energy along b less that along c is made of +2.56 from spin–orbit coupling in second variation with smearing, −0.03 from removing the smearing and +0.01 from the dipolar fields between the atoms (without a sample's shape). Half the change in each element's spin–orbit energy is Ba −0.03, Cu +0.09, Mn −0.11, Te +3.13. That splits what two elements cause together equally between them, and would add up to the first part if second order were exact.", "Orbital moments are means over a site's atoms, projected on orthogonalised (Löwdin) atomic orbitals, in second variation, and positive where parallel to the atom's spin.", "The dipolar part is summed over the spin density of the run without spin–orbit coupling. It leaves out each atom's field on itself, taking an atom to be all the points that lie nearest to it.", "In its projected form, r²SCAN sees the spin density only along the direction that is being tested, so a tilt of the spins away from that direction has no exchange field. Symmetry lets the spins cant when they lie along some of these directions. The projected form leaves out the energy of that canting, which can exceed the whole anisotropy, and reverse its sign.", "The finest k-mesh has 2,916 points. The directions' energies are summed on it by tetrahedra, which have no smearing but converge more slowly with the k-mesh. The density, the spin and orbital moments and the elements' shares have a Gaussian smearing of 0.1 eV. The PAW data and the cutoff, of 528 eV, are the defaults of the DFT code."]}, "run_times": {"this_property": ["r²SCAN single point (12 atoms, 108 k-points, spin-polarised): 41 s on 8 vCPUs (Intel Xeon).", "NumPy and SciPy, dipolar sum over the spin density: 11 s on 8 vCPUs (Intel Xeon).", "r²SCAN single point with force-theorem magnetic anisotropy, continued from the converged state, 2 runs (12 atoms, 108 k-points, spin-polarised): 5.6 min (864-point k-mesh for the non-self-consistent bands) and 9.8 min (2,916-point k-mesh for the non-self-consistent bands) on 8 vCPUs (Intel Xeon).", "Together these used 2.2 vCPU-hours."]}}